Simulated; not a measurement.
{"formula": "K2BaCeS4", "space_group": "Imma", "property": "effective masses", "method": {"name": "r²SCAN+rVV10 without spin–orbit coupling or phonons, as the bare bands' conductivity masses, averaged over each edge's carriers at 300 K", "program": "The DFT code and BoltzTraP2 26.3.1"}, "notes": ["A carrier's mass is the harmonic mean over directions.", "The distance to the next band is the least at one k-point, among the states within 0.1 eV of the edge.", "Values are capped at 50 mₑ. A heavier mass is only rough, and the interpolation's noise can make it far too light.", "Coordinates of k are in the reciprocal axes of the conventional cell.", "The remaining notes are on the crystal's structure and ground state.", "r²SCAN leaves the 4f electron of trivalent Ce at the Fermi level, which can make an insulator a metal. A partly filled 4f shell has several states in r²SCAN, and a calculation can end in one that is up to 0.1 eV per atom above the lowest."], "caution": "Some of these results are doubtful; see the notes after them.", "structure": {"cell": {"a": 8.514, "b": 8.906, "c": 12.368}, "sites": [["K", "4a", 0, 0, 0], ["K", "4c", 0.25, 0.25, 0.25], ["Ba", "4b", 0, 0, 0.5], ["Ce", "4d", 0.25, 0.25, 0.75], ["S", "8h", 0, 0.0417, 0.7492], ["S", "8i", 0.2471, 0.25, 0.5321]], "relaxed_in": "r²SCAN+rVV10", "starting_structure": "a calculated one from the Alexandria database"}, "values": {"electron_mass_mₑ": 23, "electron_masses_by_direction_mₑ": {"along a": 7.8, "along b": "over 50", "along c": "over 50"}, "electron_density_of_states_mass_mₑ": 26, "effective_density_of_conduction_states_at_300_K_per_cm3": 3.3e+21, "conduction_bottom_at": "zone-boundary point k = (0, 0.5, 0.5)", "distance_to_the_next_conduction_band_eV": 0.0, "hole_mass_mₑ": 1.3, "hole_masses_by_direction_mₑ": {"along b": 1.1, "along a": 1.4, "along c": 1.4}, "hole_density_of_states_mass_mₑ": 1.1, "effective_density_of_valence_states_at_300_K_per_cm3": 3.1e+19, "valence_top_at": "zone-boundary point k = (0, 0, 1)", "distance_to_the_next_valence_band_eV": 0.08}, "ground_state": {"method": "r²SCAN+rVV10", "program": "dft", "energy_above_hull_meV_per_atom": 33, "magnetic_order": "none"}, "notes_on_the_results": {"notes": ["The conduction band comes within 0.02 eV of its bottom at the zone-boundary point k = (0, 0, 1) too.", "Electrons, whose edge lies at the zone-boundary point k = (0, 0.5, 0.5): 7.77 mₑ along a, 530 along b and 2900 along c, with a harmonic mean of 22.9. Their band comes within 0.02 eV of that edge at the zone-boundary point k = (0, 0, 1), where the gap counts as direct. Their density-of-states mass, with all bands and valleys, is 25.9 mₑ. At the edge's own wavevector, the next band lies 0.02 eV higher. Among the states within 0.1 eV of the edge, that vertical distance falls to zero.", "The gap of these bands, 1.08 eV, is well under HSE06's with spin–orbit coupling, 1.89, so their edges may be other states than the real ones, or have other shapes.", "The conduction band may be cerium's 4f, which r²SCAN misplaces.", "The remaining notes are on the crystal's structure and ground state.", "At its size, the gap in r²SCAN+rVV10 is typically 20 to 40% too narrow, by our tests, and can be under half the real one.", "Its Ce comes out tetravalent, with no moment, which is doubtful in a compound without N, O, F or Cl: in our tests Ce was trivalent in all 30 such compounds that had a gap and a measured structure, though most of their formulas ask for that. So the real crystal, if it exists, may have moments on Ce, and then a narrower gap or none, whatever the method's usual error."], "on_the_method": {"known_error": "We have no test on bands as narrow as its electrons', whose masses depend strongly on the functional, and whose real carriers often hop as small polarons."}}, "run_times": {"this_property": ["r²SCAN+rVV10 single point with band energies, 5 runs (16 atoms, 3×3×3 k-mesh): from 8 s (bands at 27 k-points) to 60 s (bands at 320 k-points) on 16 vCPUs, summing to 2.2 min.", "BoltzTraP2, band interpolation and Boltzmann transport (16 atoms, 20 bands, 429 irreducible k-points): 6 s on 4 vCPUs (AMD EPYC).", "Together these used 35 vCPU-minutes."]}}